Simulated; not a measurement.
{"formula": "CsRb2Ge2Cl7", "space_group": "C2/m", "property": "relaxed structure and formation energy", "method": {"name": "r²SCAN+rVV10", "program": "dft"}, "notes": ["A learned potential took the relaxation's first steps, and DFT finished it. No distortion of lower symmetry was looked for, except any that an order of spins or orbitals brings, so the crystal may be unstable against one.", "The hull is built from a list of measured and predicted phases of these elements, in the same method. Most of those were relaxed by a learned potential and then loosely by DFT, which in a few left the potential's cell as it was.", "A label such as Cl1 counts that element's sites, in the structure's order.", "The formation energy is relative to bcc Cs, bcc Rb, diamond Ge and Cl₂ molecules.", "Our list of phases has no other structure of this formula, so none was compared.", "The gap of a halide in r²SCAN+rVV10 is typically 25 to 35% too narrow, by our tests."], "values": {"formation_energy_eV_per_atom": -1.677, "energy_above_hull_meV_per_atom": 22, "cohesive_energy_eV_per_atom": 3.32, "band_gap_eV": 1.93, "gap_is_direct": false, "least_direct_gap_eV": 1.94, "density_g_per_cm3": 3.12, "volume_Å3_per_atom": 30.9, "magnetic_order": "none", "dimensions_of_bonding": 3, "is_polar": false, "nearest_neighbours_Å": {"Ge–Cl": 2.4, "Rb–Cl": 3.21, "Cs–Cl": 3.72}, "neighbours": {"Cs": "12 Cl (2 at 3.72, 6 at 3.74 and 4 at 3.76 Å) [CsCl₁₂ cuboctahedron]", "Rb": "9 Cl at 3.21 to 3.80 Å", "Ge": "6 Cl at 2.40 to 2.87 Å [GeCl₆ octahedron, uneven bonds]", "Cl1": "2 Ge at 2.72 Å (180° apart) and 4 Cs (2 at 3.72 and 2 at 3.74 Å)", "Cl2": "1 Ge at 2.58 Å and 5 Rb (1 at 3.21 and 4 at 3.69 to 3.80 Å)", "Cl3": "2 Ge at 2.40 and 2.87 Å (177° apart), 2 Rb at 3.41 and 3.43 Å and 2 Cs at 3.74 and 3.76 Å"}, "lowest_mixture_of_other_formulas": [{"formula": "CsGeCl3", "space_group": "R3m", "share_of_atoms": 0.417, "formation_energy_eV_per_atom": -1.599, "structure_is_from": "the Materials Project"}, {"formula": "RbGeCl3", "space_group": "P2_1/m", "share_of_atoms": 0.417, "formation_energy_eV_per_atom": -1.565, "structure_is_from": "the Materials Project"}, {"formula": "RbCl", "space_group": "Pm-3m", "share_of_atoms": 0.167, "formation_energy_eV_per_atom": -2.282, "structure_is_from": "the Materials Project"}], "energy_above_that_mixture_meV_per_atom": 22}, "structure": {"cell": {"a": 7.433, "b": 7.479, "c": 13.869, "beta": 105.89}, "sites": [["Cs", "2a", 0, 0, 0], ["Rb", "4i", 0.1854, 0, 0.3624], ["Ge", "4i", 0.4035, 0, 0.7964], ["Cl", "2b", 0, 0.5, 0], ["Cl", "4i", 0.3044, 0, 0.6032], ["Cl", "8j", 0.1283, 0.267, 0.8005]], "relaxed_in": "r²SCAN+rVV10", "before_relaxation": {"source": "a calculated one from the Alexandria database", "space_group": "C2/m", "cell": {"a": 7.695, "b": 7.626, "c": 14.137, "beta": 105.58}, "sites": [["Cs", "2a", 0, 0, 0], ["Rb", "4i", 0.1852, 0, 0.3639], ["Ge", "4i", 0.408, 0, 0.7956], ["Cl", "2b", 0, 0.5, 0], ["Cl", "4i", 0.3051, 0, 0.605], ["Cl", "8j", 0.1257, 0.2663, 0.7971]]}}, "notes_on_the_results": {"notes": ["Through its 6 Cl, Ge shares corners with 5 Ge (Ge–Cl–Ge 177 to 180°). That count leaves out Cs and Rb.", "The RbCl in the mixture lies 5 meV per atom below its usual form, which is in space group Fm-3m (COD 9009736).", "No moments survive from a start with parallel spins.", "The band gap is indirect, from the zone-boundary point k = (0, 1, 0) to the zone-boundary point k = (1, 0, −0.5). At their nearest, the two edges' k-points lie 0.24 Å⁻¹ apart. The least direct gap lies at the zone-boundary point k = (0, 1, 0). Here k is in the reciprocal axes of the conventional cell."], "on_the_method": {"known_error": "On compounds with a large volume per atom in our tests, it missed measured formation enthalpies by 0.06 eV per atom and volumes by 1.7% on average. Its competing phases and elements may have used any of our builds. Put on one zero, their energies agreed within 0.13 meV per atom in nine of ten, but about one magnetic run in fifty ended in another state."}}, "run_times": {"relaxation_and_ground_state": ["The learned potential PET-MAD, first guess at the structure, which DFT may not use (12 atoms): 19 s on 4 vCPUs (Intel Xeon).", "r²SCAN+rVV10 single point (12 atoms, 24 k-points, spin-polarised): 18 s on 4 vCPUs (Intel Xeon).", "r²SCAN+rVV10 single point (12 atoms, 120 k-points): 13 s on 16 vCPUs (Intel Xeon).", "r²SCAN+rVV10 relaxation (12 atoms, 24 k-points, 7 steps): 9 s on 16 vCPUs (Intel Xeon).", "r²SCAN+rVV10 single point with band energies (12 atoms, 24 k-points, bands at 78 k-points): 5 s on 16 vCPUs (AMD EPYC).", "r²SCAN+rVV10 single point with band energies, 2 runs (12 atoms, 24 k-points): 15 s (bands at 15 k-points) and 28 s (bands at 23 k-points) on 4 vCPUs (Intel Xeon).", "Together these used 13 vCPU-minutes."]}}